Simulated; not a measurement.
{"formula": "Cd2Sn2AsP3", "space_group": "C2", "property": "piezoelectric response", "method": {"name": "r²SCAN+rVV10, from the Berry phases and stresses of strained cells, the Born charges and the vibrations at Γ, at 0 K, with the response to a field in r²SCAN", "program": "dft", "known_error": "In our tests of r²SCAN on three crystals like wurtzite, d₃₃ was 2 to 20% from the measured one, and a soft crystal's coefficients, or those whose electrons' and atoms' parts largely cancel, can be much further off."}, "notes": ["The coefficients are the independent ones of one domain, in Voigt's notation, with x along a and y in the plane of a and b. e is for a held strain, and d for a free crystal.", "The values leave out spin–orbit coupling."], "caution": "Some of these results are doubtful; see the notes after them.", "values": {"largest_longitudinal_e_C_per_m2": 0.1, "largest_longitudinal_d_pC_per_N": 1.2, "largest_shear_d_pC_per_N": 2.8, "size_of_hydrostatic_d_pC_per_N": 0.2, "largest_longitudinal_g_mV_m_per_N": 9.9, "largest_thickness_coupling_k2_percent": 0.1, "largest_shear_thickness_coupling_k2_percent": 0.2, "largest_clamped_film_e31f_C_per_m2": 0.14, "largest_harvesting_figure_GPa": 0.2, "e_C_per_m2": {"e14": 0.01, "e16": 0.05, "e21": 0.07, "e22": 0.01, "e23": -0.12, "e25": -0.05, "e34": -0.06, "e36": -0.07}, "d_pC_per_N": {"d14": 0.3, "d16": 1.2, "d21": 0.8, "d22": 0.6, "d23": -1.6, "d25": -1.0, "d34": -1.6, "d36": -1.8}, "elastic_constants_GPa": {"C11": 104, "C12": 52.7, "C13": 38.2, "C22": 89.3, "C23": 52.2, "C33": 106, "C44": 39.3, "C55": 26.1, "C66": 40.7, "C15": -11.4, "C25": 0.4, "C35": 9.8, "C46": 0.1}}, "structure": {"cell": {"a": 13.078, "b": 5.941, "c": 5.977, "beta": 116.98}, "sites": [["Cd", "4c", 0.1296, 0, 0.87], ["Sn", "4c", 0.1257, 0.5111, 0.3787], ["As", "2a", 0, 0.2562, 0], ["P", "2b", 0, 0.7509, 0.5], ["P", "4c", 0.2504, 0.2594, 0.7409]], "relaxed_in": "r²SCAN+rVV10", "starting_structure": "a calculated one from the Open Quantum Materials Database"}, "ground_state": {"method": "r²SCAN+rVV10", "program": "dft", "energy_above_hull_meV_per_atom": 2, "magnetic_order": "none"}, "notes_on_the_results": {"notes": ["The longitudinal e is largest in size along (x, y, z) = (0.21, 0.57, 0.80), at −0.10 C/m². Of that, +0.77 comes from the electrons with the atoms held, and −0.87 from the atoms' shifts.", "A plate's most nearly longitudinal thickness vibration has a coupling k² of up to 0.1%, with the plate's normal along (x, y, z) = (0.18, 0.57, 0.80). Along it, the static permittivity with the cell held is 14.0, and the stiffness against stretching is 118 GPa. A shear thickness vibration's k² is up to 0.2%, with the normal along (x, y, z) = (−0.35, 0.71, 0.62).", "In a film that its substrate holds in the plane, the transverse coefficient e₃₁,f, which is the charge on its faces for a stretch in the plane, is up to 0.14 C/m² in size, with the film's normal along b. The harvesting figure e₃₁,f²/ε is up to 0.2 GPa, with the normal along b, where the film's relative permittivity is 14.0.", "In size, the largest longitudinal d is 1.2 pC/N, along (x, y, z) = (0.19, 0.53, 0.83). The largest voltage coefficient g of a plate with electrodes on its faces, which is d over the free crystal's permittivity, both along its normal, is 9.9 mV m/N, along (x, y, z) = (0.18, 0.53, 0.83). The largest shear coefficient of any cut is 2.8 pC/N in size, with the field along (x, y, z) = (−0.32, 0.73, 0.60), and the shear in a plane that contains the field. The hydrostatic coefficient, which is the polarisation that an equal pressure on all sides gives, is 0.2 pC/N in size. For a field along the polar axis, in whichever sense gives the larger result, the least of the three principal strain coefficients is −0.9 pC/N.", "The electrons' and the atoms' parts largely cancel, so e and the figures that follow from it are rough.", "The remaining notes are on the crystal's structure and ground state.", "At its size, the gap in r²SCAN+rVV10 is typically 20 to 40% too narrow, by our tests, and can be under half the real one."]}, "run_times": {"this_property": ["r²SCAN+rVV10 finite-difference Γ-point phonons with their ground state (8 atoms, 200 k-points): 8.7 min on 16 vCPUs (Intel Xeon).", "r²SCAN DFPT permittivity and Born charges with their ground state (8 atoms, 200 k-points, 5,280-point k-mesh for the field's response in a reduced basis): 56 min on 32 vCPUs (Intel Xeon).", "r²SCAN+rVV10 single point with Berry-phase polarisation, 9 runs (8 atoms, 8×8×8 k-mesh): 40 s to 3.5 min each on 16 vCPUs, summing to 14 min.", "Together these used 36 vCPU-hours."]}}